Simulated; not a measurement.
{"step": "Ta(CO)2* → Ta(CO)* + CO*", "face": "TaSi₂(10-12)", "about": "Part of a network of reactions for the thermal atomic layer deposition of TaSi2 on itself. The slab was cut from the crystal at rev-vdW-DF2's lattice (a = 4.800, c = 6.586 Å), and is 7.6 Å thick, with its lowest 52% of atoms held and Si outermost. In rev-vdW-DF2 it had the lowest surface energy of 24 endings of 6 low-index faces that aren't polar, each in its smallest cell, at chemical potentials midway between those of the film's equilibria with its two neighbouring solids. In rev-vdW-DF2's tests of this slab with Cl, CO and an adatom, a finer k-mesh than the energies' moved an energy of adsorption by up to 0.009 eV (0.6%), a wider cell (where the site was the same) by 0.01 eV (0.7%), and more held layers by 0.06 eV (3.8%), where the percentages are of those energies' mean size.", "method": "Plane-wave PAW DFT in our DFT code. rev-vdW-DF2 made the structures and vibrations, from starts that learned potentials proposed, and r²SCAN+rVV10, optB88-vdW and RPBE are single points on those structures. optB88-vdW is close kin to rev-vdW-DF2, so their agreement shows little, and RPBE has no dispersion, so it binds large fragments too weakly. A star marks what is adsorbed. Each fragment is alone in its cell on a clean face, where a film that grows is crowded and rough. Energies are electronic, with no zero-point energy unless they say so. The slab is Ta27Si60, with its lowest 45 atoms held, in a cell of 1.53 nm² by 25 Å, with a dipole correction. Its k-mesh is 2×2 shifted for structures and 3×3 shifted for energies, which are extrapolated from a Gaussian smearing of 0.2 eV. Each energy had a search for lower electronic states. rev-vdW-DF2's also tested for a magnet, and the other methods have spin only where it found one. Wavenumbers are with the slab held still, so by the reduced mass the stretch of a bond to one of its atoms is too low, by up to about half where that atom is much the lighter. Reactants and products are each at their lowest found, and apart, from runs that aren't among those timed here. Atoms count as bonded within 1.22 times the sum of their covalent radii plus 0.1 Å, and hollows of different stacking aren't told apart.", "search": "The learned potential PET-MAD began 18 scans and 40 guesses with the bonds half made, and refined the lowest, which it also tried at 24 other places. Another learned potential climbed from 32 copies of the lowest tops. DFT tried 3 of the lowest paths, and a lower one may exist. Moves between sites and conformers are taken to be faster than the step. One calculator jumped between all these structures, which is the likely cause of any warning on its trajectory's energy.", "known_errors": ["Against 15 barriers of small molecules on Ru, Rh, Ir and NiAl, derived from measurements (three are those of functionals that match molecular beams, one of them RPBE), the mean absolute error was 0.41 eV (46% of the mean size) in rev-vdW-DF2, 0.50 (55%) in r²SCAN+rVV10, 0.35 (39%) in optB88-vdW and 0.16 (18%) in RPBE. On average rev-vdW-DF2 put the 7 from the gas 0.56 eV (77%) too low, the 5 splittings on the surface 0.29 eV (31%) too low and the 3 recombinations 0.28 eV (22%) too high. In rev-vdW-DF2, 29 differences between them of over 0.2 eV (0.87 on average) were 58% off, and 86% had the right sign. So rev-vdW-DF2 missed our pass mark (0.2 eV and 25%, with differences under 50% off and 85% right in sign). RPBE met it. Trends between faces are barely tested. No measured case had a halogen, a precursor or a large ligand, or was on Mo or a silicide.", "In all 26 whole reactions that were checked against tabulated enthalpies (of metal halides, carbonyls and RuO₄), all four methods put the way from the gaseous precursor to the film too far uphill, by a mean 1.6 to 1.9 eV a molecule (47% to 57% of the mean size). Their spread doesn't show this error, and how it's shared among the steps is unknown.", "A random 162 steps were searched again on PET-MAD alone, about three times as hard and from another seed. In rev-vdW-DF2 its top was over 0.1 eV lower (about 14% of a typical barrier) in 24, and that much higher in 11. Only 10 of the lower ones were converged saddles that lead to the products, and those were at most 0.5 eV lower.", "As a test of the program alone, VASP made r²SCAN+rVV10 single points on the same structures for 1099 steps of smaller fragments without spin. Its barriers differed from our DFT code's by a mean 0.004 eV (0.6% of their mean size), and by at most 0.03."], "outcome": "The top is a saddle that was converged on DFT's forces, with a negative curvature along its mode. DFT relaxations from its two sides gave the structures before and after it. Those could stop at 0.05 eV/Å, so either may be a shelf and no true minimum.", "top_above_the_reactants_eV": {"rev-vdW-DF2": 0.51, "r²SCAN+rVV10": 0.56, "optB88-vdW": 0.53, "RPBE": 0.62, "range": "0.11 eV, 20% of their mean size (0.05 eV without RPBE)"}, "reaction_energy_eV": {"rev-vdW-DF2": -0.21, "r²SCAN+rVV10": -0.28, "optB88-vdW": -0.18, "RPBE": 0.23, "range": "0.51 eV, 227% of their mean size (0.10 eV without RPBE)", "signs": "differ, but only by RPBE's"}, "rates": {"about": "By transition-state theory, at kT/h over the highest in free energy of the top and the two sides, with no tunnelling, diffusion or count of equivalent paths. Where two fragments meet, a constant is per site, and is to be multiplied by both coverages. The adsorbate's atoms vibrate harmonically on a rigid slab, with imaginary modes and those under 50 cm⁻¹ raised to that, which understates the entropy of what is loosely bound.", "°C": [200, 300, 400], "forward": {"rev-vdW-DF2_zero_point_change_to_the_top_eV": -0.01, "rev-vdW-DF2_prefactor_over_the_top_at_300_°C_per_s": "1.6e+12", "log10_rate_constant_per_s": {"rev-vdW-DF2": [6.9, 7.8, 8.5], "r²SCAN+rVV10": [6.4, 7.4, 8.1], "optB88-vdW": [6.7, 7.7, 8.3], "RPBE": [5.7, 6.9, 7.7], "range": [1.2, 0.9, 0.8], "range_without_RPBE": [0.5, 0.4, 0.4]}}, "backward": {"rev-vdW-DF2_zero_point_change_to_the_top_eV": 0.0, "rev-vdW-DF2_prefactor_over_the_top_at_300_°C_per_s": "3.6e+13", "log10_rate_constant_per_s": {"rev-vdW-DF2": [5.8, 7.2, 8.2], "r²SCAN+rVV10": [4.6, 6.2, 7.3], "optB88-vdW": [5.9, 7.3, 8.3], "RPBE": [9.4, 10.1, 10.7], "range": [4.8, 3.9, 3.4], "range_without_RPBE": [1.3, 1.1, 1.0]}}}, "in_rev-vdW-DF2": {"apart": {"Ta(CO)2*": "Ta to 5 Si and 2 Ta", "Ta(CO)*": "Ta to 3 Si and 3 Ta; C to 1 Si and 2 Ta", "CO*": "C to 1 Ta"}, "along_the_path": {"before": {"eV_against_the_top_on_the_structures_mesh": -0.27, "parting_Ta1–C4_Å": 2.29, "bonded": "Ta to 5 Si and 2 Ta; C to 1 Ta"}, "top": {"eV_against_the_top_on_the_structures_mesh": 0.0, "parting_Ta1–C4_Å": 2.83, "bonded": "Ta to 5 Si and 2 Ta; C to 1 Ta"}, "after": {"eV_against_the_top_on_the_structures_mesh": -0.04, "parting_Ta1–C4_Å": 3.27, "bonded": "Ta to 5 Si and 2 Ta; C to 1 Ta"}}, "at_the_top": {"bonds_to_the_slab_Å": {"Ta1–Si(s)": [2.5, 2.62, 2.62, 2.66, 2.71], "Ta1–Ta(s)": [3.1, 3.19], "C4–Ta(s)": [2.09]}, "own_bonds_Å": {"Ta1–C2": 2.1, "C2–O3": 1.16, "C4–O5": 1.17}, "bader_charge_e": 0.04, "bader_charges_e": {"Ta1": 0.97, "C2": 0.68, "O3": -1.09, "C4": 0.6, "O5": -1.11}, "work_function_eV": {"clean": 4.94, "with_it": 4.97}, "d_band_centre_of_the_bonded_atoms_when_clean_eV": 0.62, "largest_move_of_a_slab_atom_Å": 0.38, "wavenumbers_cm-1": "73i 48 58 66 94 120 151 366 375 380 399 416 422 1847 1918", "structure_Å": "Ta1 0.00 0.00 0.84; C2 1.23 -1.14 2.11; O3 1.92 -1.80 2.77; C4 0.49 2.72 1.44; O5 0.46 2.63 2.60; Si(s) -0.26 0.10 -1.65; Ta(s) 0.51 2.67 -0.65; Ta(s) -2.66 -0.82 -0.73; Si(s) 1.60 -1.48 -0.68; Si(s) 2.33 0.87 0.00; Si(s) -0.77 -2.46 0.01; Si(s) -1.95 1.58 0.07"}}, "doubts": ["Some of these results are doubtful; see the notes after them."], "notes_on_the_results": {"doubts": ["Ta(CO)* moves an atom of the slab by 1.29 Å, so it doesn't simply lie on the face as that was cut."]}, "run_times": ["a search for a fragment's poses with the learned potential PET-MAD (92 atoms): 549 s on 16 vCPUs (AMD EPYC).", "a search for a step's saddles with the learned potential PET-MAD (92 atoms): 1,892 s on 16 vCPUs (AMD EPYC).", "rev-vdW-DF2 search for a saddle and its ends in our DFT code, with the learned potential PET-MAD choosing the steps, 2 runs (92 atoms): 398 to 806 s each on 16 vCPUs (AMD EPYC).", "rev-vdW-DF2 relaxation of a slab in our DFT code (87 atoms): 36 s on 16 vCPUs (AMD EPYC).", "rev-vdW-DF2 single point on a slab in our DFT code, with a search for lower electronic states, 3 runs (87 to 92 atoms): 24 to 328 s each on 16 vCPUs (AMD EPYC).", "r²SCAN+rVV10 single point on a slab in our DFT code, with a search for lower electronic states, 2 runs (87 to 92 atoms): 135 to 178 s each on 16 vCPUs (AMD EPYC).", "optB88-vdW single point on a slab in our DFT code, with a search for lower electronic states, 2 runs (87 to 92 atoms): 43 to 67 s each on 16 vCPUs (AMD EPYC).", "RPBE single point on a slab in our DFT code, with a search for lower electronic states, 2 runs (87 to 92 atoms): 48 to 50 s each on 16 vCPUs (AMD EPYC).", "searches for saddles and their ends with a learned potential, and not DFT (92 atoms): 44 s on one shared H100.", "rev-vdW-DF2 force constants of an adsorbate by finite differences in our DFT code (92 atoms): 474 s on 16 vCPUs (AMD EPYC)."]}